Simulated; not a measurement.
{"material": "amorphous TiO₂", "defect": "Zn in place of Ti", "method": "These results are calculated by density functional theory, in the hybrid HSE06 unless a key names another functional. The film is modelled by 6 periodic cells, with no surface, which were chosen from 8 for a low energy and a wide gap. First the learned potential PET-MAD-S 1.6 quenched them from the melt at about 50 K/ps, with springs to keep hot anions from pairing. r²SCAN then aged each by keeping whichever of over 100 local disturbances lowered it, and r²SCAN+rVV10 relaxed it to zero stress. Plain r²SCAN then relaxed its atoms once more. Each site is a random Ti atom of a cell. The film only relaxes about the defect, and isn't melted or annealed with it, so an impurity that was there during growth may be bonded otherwise. Our plane-wave PAW DFT code relaxed each charge at fixed volume and spin, first in r²SCAN (500 eV) from distorted starts and from the neighbouring charges' structures, and then in HSE06 (450 eV) from the best of those, at Γ. Spin–orbit coupling and zero-point motion are left out. Charged cells have Kumagai and Oba's correction, and vertical levels that of Gake et al., both in our own code, with the film's dielectric constants from perturbation theory in r²SCAN, at Γ in one to three of its cells.", "known_error": "In our tests, mostly on vacancies, H and main-group guests in oxides and nitrides, a site's thermodynamic level in HSE06 moved by 0.05 eV in VASP at the same structures (root mean square), by 0.2 in a cell four times as large, and by 0.2 with 60% more starts, which moved a mean of six sites by 0.1. Most hardly moved, and a few by 1 eV or more. Those starts moved HSE06's vertical levels by 0.4 eV, and formation energies in both HSE06 and r²SCAN by 0.2, apart from two sites in Si₃N₄. Where we compared them, HSE06's gaps of such cells lay from about 1.5 eV under measured ones (SiO₂ and AlN) to about 1 over (Nb₂O₅), so whether a level near an edge is in a real film's gap isn't settled.", "check_against_measurements": "In HSE06, eleven vertical levels in amorphous oxides were 0.9 eV from measured absorption, photoemission and detrapping energies (root mean square), which misses our bar of 0.6, though an absorption also has the attraction that these leave out. The error in a change was 1.2 eV, against 2.1 for predicting none. HSE06's thermodynamic levels in two silicate glasses failed against redox potentials in melts: under 80% of pairs were in order, and changes were worse than predicting none. A melt compensates each charge and these cells don't, and the errors follow the defect's charge, by about 1 eV for each unit.", "definitions": "A level is the Fermi level at which two relaxed charges are equal in energy, whatever barrier lies between them. A vertical level keeps the atoms of its first charge, and has no attraction between electron and hole. Each method's edges are its own highest filled and lowest empty levels of the same cell with nothing added. They can be tail states, and they and the film's own traps can lie on the miscoordinated atoms that a fast quench leaves. U is the level at which a charge gains an electron less that at which it loses one. It is given only at sites where every carrier is on or beside the defect, and the spin on the Zn changes in both steps with no bond between anions made or broken, so its mean needn't be the difference of the mean levels. A carrier counts as spread if under about half of it lies in a sphere of 15 atoms' volume. So small a cell can't hold a shallow, hydrogen-like state. A state with no unpaired electron is spin-restricted. Each method has its own state of each charge, which is the lowest that it found, except that one with a spread carrier has to be 0.7 eV lower to count, and one with a carrier trapped elsewhere 0.5 eV. Charges that weren't tried can be lower, as the film itself can trap further carriers. A bond is any contact within 0.45 Å of the covalent radii's sum that no third atom bridges at over 80°. Formation energies have the Fermi level at the method's own valence edge, and exchange atoms with hcp Zn and ω-Ti. They leave out what the glass itself gained, where undoing the defect shows a gain. If the Zn held all the change, its formal valence would be the charge plus 4. An atom's spin or share is that in its Voronoi cell.", "charges_tried": ["0", "−1", "−2"], "site": "2 of 6", "place_angstrom": [0.75, 10.3, 6.89], "bonds_of_the_Ti_that_was_there_in_r2scan": "O at 1.70, O at 1.93, O at 1.99, O at 2.07, O at 2.08, O at 2.24 Å", "the_host_cells_atoms_by_number_of_bonds_in_r2scan": {"O": {"2": 16, "3": 46, "4": 10}, "Ti": {"5": 8, "6": 26, "7": 2}}, "structure_before_relaxing_made_from_the_r2scan_host": {"lattice_angstrom": [[10.793, -0.065, -0.27], [-0.067, 10.968, -0.284], [-0.276, -0.288, 10.715]], "positions_angstrom": {"O1": [7.68, 6.9, 1.8], "O2": [7.91, 8.21, 5.47], "O3": [10.62, 1.47, -0.19], "O4": [2.48, 8.18, 9.56], "O5": [7.06, 0.1, 5.81], "O6": [9.34, 9.24, 10.44], "O7": [0.48, 2.34, 2.52], "O8": [8.64, 2.74, 4.87], "O9": [9.69, 10.28, 5.7], "O10": [10.11, 0.92, 4.14], "O11": [2.57, 9.88, 7.36], "O12": [8.84, 8.46, 7.78], "O13": [8.07, 4.98, 10.7], "O14": [4.33, 8.24, 6.93], "O15": [4.32, 9.82, 9.29], "O16": [4.97, 2.05, 4.67], "O17": [9.86, 8.01, 3.84], "O18": [8.25, 10.81, 8.24], "O19": [2.88, 0.3, 4.16], "O20": [3.62, 3.24, 7.32], "O21": [2.43, 6.11, 8.13], "O22": [8.29, 9.58, 2.93], "O23": [10.29, 6.23, 5.7], "O24": [3.7, 8.66, 4.06], "O25": [3.19, 6.56, 1.28], "O26": [7.42, 1.4, 3.32], "O27": [0.3, 3.58, 5.52], "O28": [8.16, 3.48, 1.76], "O29": [2.38, 2.29, 10.95], "O30": [8.43, 4.74, 6.47], "O31": [6.6, 2.62, 6.76], "O32": [1.12, 6.57, 0.01], "O33": [5.7, 4.17, 8.3], "O34": [7.05, 7.51, 9.61], "O35": [1.03, 5.68, 3.93], "O36": [1.36, 1.11, 6.26], "O37": [6.39, 9.19, 7.71], "O38": [5.96, 7.65, 3.84], "O39": [5.81, 10.2, 2.46], "O40": [5.01, 2.38, 9.98], "O41": [9.69, 2.17, 7.36], "O42": [9.18, 0.67, 1.75], "O43": [7.97, 2.4, 9.58], "O44": [7.0, 10.34, -0.1], "O45": [4.77, 6.48, 9.31], "O46": [5.75, 0.61, 8.55], "O47": [2.72, 3.16, 4.46], "O48": [0.59, 8.34, 7.14], "O49": [8.39, 5.83, 3.86], "O50": [1.73, 4.38, 1.92], "O51": [5.93, 4.85, 0.42], "O52": [4.22, 0.58, 0.74], "O53": [0.42, 10.17, 2.49], "O54": [2.4, 7.18, 5.72], "O55": [1.58, -0.3, 0.36], "O56": [0.13, 0.1, 8.54], "O57": [4.55, 3.57, 2.22], "O58": [5.46, 7.79, 1.02], "O59": [10.3, 5.99, 1.4], "O60": [1.02, 9.45, 4.84], "O61": [9.71, 6.04, 8.53], "O62": [3.93, 5.65, 4.1], "O63": [3.25, 9.34, 1.69], "O64": [4.84, 5.87, 6.65], "O65": [3.21, 4.57, 9.9], "O66": [4.19, 0.79, 6.79], "O67": [9.92, 4.03, 3.16], "O68": [1.45, 7.81, 3.03], "O69": [10.62, 3.69, 10.07], "O70": [6.11, 4.32, 4.86], "O71": [7.11, 6.44, 7.26], "O72": [6.73, 1.64, 0.95], "Ti73": [6.8, 1.71, 5.08], "Ti74": [9.37, 1.26, 8.88], "Ti75": [3.12, 1.49, 5.43], "Ti76": [2.88, 6.72, -0.52], "Ti77": [1.0, 2.9, 0.78], "Ti78": [0.69, 7.38, 4.84], "Ti79": [9.46, 4.66, 4.98], "Ti80": [4.55, 10.14, 7.52], "Ti81": [5.34, 11.38, 10.14], "Ti82": [3.88, 4.9, 8.06], "Ti83": [4.17, 7.09, 5.09], "Ti84": [10.0, 9.93, 3.7], "Ti85": [7.85, 7.73, 3.62], "Ti86": [5.73, 7.37, 8.01], "Ti87": [4.15, 3.65, 0.41], "Ti88": [9.19, 2.19, 3.0], "Ti89": [4.51, 3.84, 3.96], "Ti90": [1.5, 6.31, 1.97], "Ti91": [8.02, 9.75, 6.44], "Ti92": [6.54, 4.63, 6.6], "Ti93": [3.15, 10.07, -0.01], "Ti94": [9.02, 6.75, 7.08], "Ti95": [10.62, 10.78, 0.53], "Ti96": [1.13, 3.84, 3.64], "Ti97": [7.22, 3.37, 0.14], "Ti98": [9.9, 5.3, 10.18], "Ti99": [4.94, 8.68, 2.54], "Ti100": [7.38, 0.04, 2.01], "Ti101": [5.18, 2.3, 7.91], "Ti102": [2.29, 7.95, 7.55], "Ti103": [6.54, 6.63, 0.21], "Ti104": [10.45, 1.89, 5.76], "Ti105": [2.18, 9.62, 3.31], "Ti106": [7.88, 9.18, 9.34], "Ti107": [8.73, 5.3, 2.02], "Zn108": [0.75, 10.3, 6.89]}}, "gap_in_hse06_ev": 4.27, "gap_in_r2scan_ev": 3.01, "levels": [{"charges": "0/−1", "above_valence_edge_in_hse06_ev": 2.56, "below_conduction_edge_in_hse06_ev": 1.72, "above_valence_edge_in_r2scan_ev": 1.65, "notes_on_hse06": ["Here the spin changes on the atoms beside the Zn, and hardly on the Zn itself."]}, {"charges": "−1/−2", "above_valence_edge_in_hse06_ev": 1.58, "below_conduction_edge_in_hse06_ev": 2.69, "above_valence_edge_in_r2scan_ev": 0.83, "notes_on_hse06": ["Here the spin changes on the atoms beside the Zn, and hardly on the Zn itself."]}, {"charges": "0/−2", "above_valence_edge_in_hse06_ev": 2.07, "below_conduction_edge_in_hse06_ev": 2.2, "above_valence_edge_in_r2scan_ev": 1.24}], "vertical_levels": [{"from_charge": "−1", "to_charge": "−2", "above_valence_edge_in_hse06_ev": 3.77, "below_conduction_edge_in_hse06_ev": 0.5}, {"from_charge": "−2", "to_charge": "−1", "above_valence_edge_in_hse06_ev": 0.06, "below_conduction_edge_in_hse06_ev": 4.21}], "states_in_hse06": [{"charge": "0", "unpaired_electrons": 0, "carriers": "on or beside the defect", "lowest_of_the_charges_tried_at_fermi_levels": "below 2.07 eV", "formation_energy_in_r2scan_ev": 7.38, "bonds_of_the_added_Zn": "O at 2.00, O at 2.03, O at 2.03, O at 2.04, O at 2.08 Å", "new_bonds_between_anions": ["O36–O56 at 1.43 Å"], "other_minima": [{"uncorrected_energy_over_this_in_hse06_ev": 0.35, "unpaired_electrons": 0}, {"uncorrected_energy_over_this_in_hse06_ev": 1.45, "unpaired_electrons": 2, "carriers": "some trapped elsewhere in the film"}], "unpaired_electrons_tried_in_either_method": [0, 2], "starts": {"HSE06": 4, "r²SCAN": 29}, "largest_force_ev_per_angstrom": 0.02, "relaxed_positions_of_atoms_that_moved_over_0.15_angstrom": {"O3": [10.56, 1.41, -0.36], "O5": [7.15, 0.21, 5.89], "O11": [2.55, 9.77, 7.56], "O19": [2.9, 0.27, 3.74], "O20": [3.9, 3.21, 7.51], "O33": [5.88, 4.38, 8.4], "O36": [1.55, 1.24, 5.86], "O40": [4.95, 2.46, 10.15], "O43": [7.54, 2.47, 9.52], "O46": [5.37, 0.7, 8.51], "O48": [0.56, 8.09, 7.04], "O56": [1.09, 1.14, 7.22], "O66": [4.12, 0.21, 6.29], "O69": [10.36, 3.62, 10.1], "Ti74": [9.03, 1.53, 8.99], "Ti75": [3.4, 1.28, 5.08], "Ti80": [4.41, 10.09, 7.48], "Ti82": [4.01, 5.0, 8.12], "Ti87": [3.98, 3.65, 0.46], "Ti97": [7.02, 3.42, 0.33], "Ti101": [5.44, 2.55, 8.16], "Zn108": [0.76, 10.09, 6.72]}}, {"charge": "−1", "unpaired_electrons": 1, "carriers": "on or beside the defect", "formation_energy_in_r2scan_ev": 9.03, "correction_included_in_hse06_ev": 0.08, "bonds_of_the_added_Zn": "O at 1.98, O at 2.00, O at 2.15, O at 2.17, O at 2.17, O at 2.19 Å", "atoms_with_most_spin": [{"atom": "O56", "spin": 0.88, "from_the_added_atom_angstrom": 2.0, "bonds": "Zn at 1.98, Ti at 2.00 Å"}, {"atom": "O41", "spin": 0.11, "from_the_added_atom_angstrom": 3.5, "bonds": "Ti at 1.80, Ti at 1.81 Å"}], "other_minima": [{"uncorrected_energy_over_this_in_hse06_ev": 0.26, "unpaired_electrons": 1}, {"uncorrected_energy_over_this_in_hse06_ev": 0.85, "unpaired_electrons": 1}, {"uncorrected_energy_over_this_in_hse06_ev": 0.96, "unpaired_electrons": 1, "carriers": "some trapped elsewhere in the film"}], "unpaired_electrons_tried_in_either_method": [1], "starts": {"HSE06": 4, "r²SCAN": 17}, "largest_force_ev_per_angstrom": 0.021, "relaxed_positions_of_atoms_that_moved_over_0.15_angstrom": {"O36": [1.43, 1.26, 6.17], "O48": [0.63, 8.16, 6.99], "O56": [0.28, 0.52, 8.56]}}, {"charge": "−2", "unpaired_electrons": 0, "lowest_of_the_charges_tried_at_fermi_levels": "above 2.07 eV", "formation_energy_in_r2scan_ev": 9.86, "correction_included_in_hse06_ev": 0.2, "bonds_of_the_added_Zn": "O at 1.96, O at 1.97, O at 2.12, O at 2.15, O at 2.21, O at 2.27 Å", "other_minima": [{"uncorrected_energy_over_this_in_hse06_ev": 0.22, "unpaired_electrons": 0}], "unpaired_electrons_tried_in_either_method": [0, 2], "starts": {"HSE06": 2, "r²SCAN": 11}, "largest_force_ev_per_angstrom": 0.008, "relaxed_positions_of_atoms_that_moved_over_0.15_angstrom": {"O2": [7.78, 8.3, 5.41], "O8": [8.34, 2.9, 4.68], "O10": [10.03, 0.98, 4.27], "O19": [2.98, 0.21, 4.03], "O20": [3.59, 3.26, 7.47], "O27": [0.16, 3.46, 5.59], "O31": [6.47, 2.67, 6.68], "O36": [1.56, 1.23, 6.04], "O39": [5.86, 10.1, 2.37], "O41": [9.25, 2.3, 7.17], "O48": [0.65, 8.19, 7.01], "O56": [0.15, 0.83, 8.04], "O70": [6.01, 4.45, 4.87], "Ti74": [9.41, 1.35, 8.71], "Ti75": [3.19, 1.42, 5.3], "Ti78": [0.67, 7.39, 4.99], "Ti104": [10.53, 1.64, 6.04], "Zn108": [0.87, 10.28, 6.8]}}]}